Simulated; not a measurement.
{"formula": "La2O3", "space_group": "Ia-3", "property": "point defect", "of": {"defect": "Y on La's site", "site": ["La", "8a", 0, 0, 0]}, "method": {"name": "r²SCAN supercell at one k-point, searched from several starting structures in PBEsol, relaxed in VASP, given its energies by single points in our DFT code, corrected for its size, and set against HSE06's band edges", "program": "VASP 6.6.1 for the supercells' structures, with our DFT code for their energies, our DFT code for the band edges and the permittivity, and pydefect 0.10.1 for the correction", "known_error": "This sort of defect wasn't checked systematically, but donors' levels deeper than 0.1 eV were 0.4 eV from measured ones on average, and anion vacancies' 0.6 eV, and localised holes were up to 0.8 eV too deep; formation energies were 0.5 eV off for Schottky and Frenkel pairs, nearly all in halides, and a like calculation of neutral oxygen vacancies was 0.8 eV off. All those tests but the oxygen vacancies' had VASP's energies for the supercells, and not our DFT code's. The cells weren't relaxed again in our DFT code, which would usually change the energies only slightly. A capture's relaxation and emission peak are more sensitive to that."}, "notes": ["The remaining notes are on the crystal's structure and ground state.", "The gap in r²SCAN is typically 20 to 30% too narrow, by our tests."], "caution": "Some of these results are doubtful; see the notes after them.", "structure": {"cell": {"a": 11.379}, "sites": [["La", "8a", 0, 0, 0], ["La", "24d", 0.2789, 0, 0.25], ["O", "48e", 0.102, 0.1393, 0.6285]], "relaxed_in": "r²SCAN", "starting_structure": "a calculated one from the Materials Project"}, "values": {"host_band_gap_eV": 4.92, "stable_charges": [2, 1, 0], "transition_levels": [{"charges": "+2/+1", "above_valence_band_eV": null, "below_conduction_band_eV": null}, {"charges": "+1/0", "above_valence_band_eV": 0.54, "below_conduction_band_eV": 4.38, "kind": "hole localised at the defect"}], "formation_energy_with_fermi_level_at_valence_band_top_eV": {"+2": -0.62, "+1": -0.3, "0": 0.24}, "formation_energy_with_fermi_level_in_mid_gap_eV": 0.24, "growth_for_these_energies": {"favours_the_defect": "most", "chemical_potentials_from_elements_at_0_K_eV": {"Y": -0.48, "La": 0.0}, "in_equilibrium_with": ["solid Y₂O₃ from the Materials Project"]}, "unpaired_electrons": {"+2": 0, "+1": 1, "0": 0}, "capture_of_a_carrier": {"charge_before": 1, "captures": "electron", "zero_phonon_line_eV": 4.38, "relaxation_energy_eV": 1.1, "mean_phonon_energy_meV": 46, "huang_rhys_factor": 24.0, "classical_barrier_to_nonradiative_capture_eV": 2.46, "emission_peak_if_radiative_eV": 3.29, "emission_width_at_300_K_eV": 0.63}}, "ground_state": {"method": "r²SCAN", "program": "our DFT code", "energy_above_hull_meV_per_atom": 0, "magnetic_order": "none"}, "notes_on_the_results": {"notes": ["Charges from +2 to −2 were calculated, in a supercell of 80 atoms whose images lie 11.4 Å apart. There, at one mean-value k-point, away from Γ, VASP relaxed 50 defect structures with PBEsol, and then, with r²SCAN, the best at each charge that the defect held. A relaxation stops, often at its first step in the second functional, once it is predicted to gain under 4 meV more in the first or 8 meV in the second, and that gain is counted. One that runs out of steps may have up to 50 meV left. The size correction (after Kumagai and Oba) uses a static permittivity of 17.3. Each of two sites of La had its own search through the charges. The numbers here are for the site La1, on which the defect costs least in r²SCAN, to within 0.1 eV, in mid-gap.", "Aligned by the mean electrostatic potential, HSE06's valence-band top lies 0.67 eV below r²SCAN's, and its conduction-band bottom 0.35 eV above r²SCAN's, whose gap is 3.90 eV with the supercell's settings. Unless it is said below, a deep level stays put while those edges move, so its depth changes by that edge's shift.", "The formation energies and levels are from single points in our DFT code with r²SCAN, at the same k-point, on the structures that VASP relaxed: the perfect cell's and the defect's at charges of +2 and 0, and also as the trapped hole distorts it. The elements' energies are our DFT code's too, as the chemical potentials are. The structures, the spins, the orbitals that decide which states count and the relaxation that follows a capture are VASP's. So are r²SCAN's own gap and band edges above, and the energy by which the perfect crystal traps a carrier, which therefore compares only roughly with the energies here. Any other structure's energy is VASP's, plus the two codes' difference at the nearest of those charges.", "With r²SCAN, VASP also ran the states that are stable or nearly so in a larger supercell, of 160 atoms whose images lie 16.1 Å apart, but not every run there finished and came to rest. So they all keep the first cell's energies.", "The level (+2/+1) isn't settled, since if the localised hole comes out too deep, it comes out too near the valence band. The crossing (+2/0) doesn't depend on that, and lies 0.43 eV above the valence-band top. At the level (+1/0) the hole is localised on a pair of O that were 3.00 Å apart. Its energy is taken from the orbital that it empties, in the distorted cell with that orbital filled, since r²SCAN would spread it out, and moves with the valence-band top from r²SCAN to HSE06.", "At a charge of 0, it has 6 O at 2.33 Å, where La had 6 O at 2.45 Å. At a charge of +2, it has 6 O at 2.18 to 2.34 Å, where La had 6 O at 2.45 Å, and lies 0.4 Å off the site, and 2 O atoms have moved 0.7 to 0.9 Å off their sites. At a charge of +1 the defect has the localised hole. It is shared by two O, which close from 3.00 to 2.65 Å and hold 46% and 36% of its orbital.", "At a charge of +1 the defect can capture an electron from the conduction-band bottom, which frees 4.38 eV. The atoms then move, by 3.0 amu^½ Å in mass-weighted distance, and give 1.10 eV to phonons, so the emission peaks at 3.29 eV. Of that relaxation, 0.30 eV is the correction for the cell's size, mostly for the ions' polarisation beyond it. The motion and its forces are only those within the cell. By the forces that set off that motion, the phonons' mean energy is 46 meV, and so the Huang–Rhys factor is 24. That makes the band 0.53 eV wide at half its height in the cold, and 0.63 eV at 300 K. The two states' parabolas cross 2.5 eV up, which is the classical barrier to capture without light. Any error in HSE06's gap passes into these energies. Stiff modes rule the phonons' mean energy, so the Huang–Rhys factor is a lower bound. In our tests in GaN, this method's emission peaks were 0.15 to 0.9 eV too low.", "Much of the conduction-band bottom lies on La, whose 4f levels r²SCAN misplaces, so the defect's levels are less sure than usual.", "The levels on the other site are only for information, and are from r²SCAN's energies, counted from HSE06's valence-band top. On La2 it costs 0.03 eV more in mid-gap, and has (+2/0) at 0.66 eV; (0/−1) at 4.59 eV, though not all of that is settled.", "By this method a hole also traps itself in the perfect crystal, by 0.38 eV, so no more than the rest of its depth binds it to the defect.", "These numbers aren't settled, and are only for information. Counted from the valence-band top, the runs put the level (+2/+1) at 0.32 eV.", "O₂ is taken as no richer than at 1000 K and 1 bar, and all else is at 0 K. With the Fermi level less than 0.31 eV above the valence-band top its energy is below zero, so it would form until it had pushed the Fermi level back.", "The charge +1 is stable by only 0.11 eV, which is within this method's error, so it may not be stable at all. An electron that might trap itself beside it wasn't sought. This Y has no valence electron left to give once the defect's charge is 0, so at +2 the further holes are on the host's atoms, some of which may have formed a new bond. Only the nearest neighbours are listed, so longer bonds may be left out. An element's sites are numbered in the order in which the structure lists them. Where Y has a partly filled d shell, its levels are less sure, since r²SCAN misplaces such a shell. HSE06 often makes so wide a gap too narrow, by a few tenths of an eV or, in the widest, by over 2 eV, so levels may lie further from one edge or both than is given, and one just inside the true gap may be missed. The edges' error also passes into the formation energies of charged states, and of those with a shallow or localised carrier.", "Another form of this crystal is 3 meV per atom lower, so this one may be unstable to a distortion that this supercell can't hold."]}, "run_times": {"this_property": ["Our DFT code, r²SCAN single point, 5 runs: from 14 s (40 atoms, 3×3×3 k-mesh) to 1.9 min (80 atoms, 1 k-point) on 4 vCPUs, summing to 5.8 min.", "Our DFT code, HSE06 single point with band energies (40 atoms, 2×2×2 k-mesh, bands at 2 k-points): 3.7 min on 16 vCPUs (AMD EPYC).", "Our DFT code, r²SCAN single point with band energies (40 atoms, 3×3×3 k-mesh, bands at 4 k-points): 11 s on 16 vCPUs (AMD EPYC).", "Our DFT code, r²SCAN single point with band energies (40 atoms, 3×3×3 k-mesh, bands at 12 k-points): 31 s on 4 vCPUs (Intel Xeon).", "Our DFT code, r²SCAN DFPT Γ-point phonons, permittivity and Born charges with their ground state (40 atoms, 3×3×3 k-mesh, further k-points of its own for the field's response): 2.3 min on 16 vCPUs (AMD EPYC).", "pydefect, finite-size charge corrections, 60 runs: 2 to 7 s each on 4 vCPUs, summing to 2.6 min.", "Its runs, timed or not, include those on the perfect crystal, and any on an element, but not those behind its hull of competing phases."]}}